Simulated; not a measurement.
{"formula": "SrFe2Cl8", "space_group": "C2/c", "property": "band gap", "method": {"name": "HSE06, without phonons or spin–orbit coupling", "program": "dft", "known_error": "In our tests on 44 magnetic insulators of 3d metals, HSE06 missed the measured gap, mostly an edge of absorption, by 0.7 eV on average, and was usually too wide."}, "notes": ["Whether the gap is direct is judged in the zone of the magnetic cell, which is twice as large as the crystal's primitive cell and folds its bands.", "Excitations within a partly filled d shell can absorb light far below this gap.", "The remaining notes are on the crystal's structure and ground state.", "r²SCAN+U+rVV10 can choose the wrong magnetic order, or give one to a crystal that really has none."], "caution": "The crystal's structure or ground state is in some doubt; see the notes after the results.", "values": {"band_gap_eV": 3.6, "gap_type": "direct", "least_direct_gap_eV": 3.6, "sizes_of_the_largest_moments_within_atomic_spheres_μB": {"Fe": 3.9, "Cl": 0.19}}, "structure": {"cell": {"a": 16.172, "b": 9.243, "c": 10.84, "beta": 131.02}, "sites": [["Sr", "4e", 0, 0.0358, 0.25], ["Fe", "8f", 0.0975, 0.2684, 0.0548], ["Cl", "8f", 0.0707, 0.1661, 0.6123], ["Cl", "8f", 0.1078, 0.4824, -0.011], ["Cl", "8f", 0.1485, 0.2543, 0.3012], ["Cl", "8f", 0.194, 0.1087, 1.0403]], "relaxed_in": "r²SCAN+U+rVV10 (U = 2.5 eV on Fe)", "starting_structure": "a calculated one from the Alexandria database"}, "ground_state": {"method": "r²SCAN+U+rVV10", "program": "dft", "energy_above_hull_meV_per_atom": 56, "band_gap_eV": 2.71, "magnetic_order": "antiferromagnetic"}, "notes_on_the_results": {"notes": ["The remaining notes are on the crystal's structure and ground state.", "The crystal's relaxation moved far from the starting structure.", "Another structure of this formula, one built by analogy with a form of SrAl₂Cl₈, in space group I4_1/acd, lies 5 meV per atom below the crystal."]}, "run_times": {"this_property": ["HSE06 single point with band energies (44 atoms, 4 k-points, bands at 6 k-points, spin-polarised): 1.8 min on 32 vCPUs (Intel Xeon)."]}}